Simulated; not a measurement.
{"formula": "Nd2Zr2O7", "space_group": "Fd-3m", "property": "the optical frequencies, with the atoms that move in each", "method": {"name": "lattice dynamics at Γ, starting from the crystal as relaxed in r²SCAN0", "program": "our DFT code", "run_in": "r²SCAN0", "as_run": ["Our DFT code calculated the vibrations at Γ by perturbation theory in r²SCAN0, for the relaxed crystal. The force constants come from a coarser k-mesh than usual, and are corrected by the change that r²SCAN shows between the two."], "in_general": "The harmonic frequencies at the zone centre of the primitive cell are calculated in the ground state's own method and magnetic order, for a metal or an insulator. They leave out the longitudinal shift, anharmonicity and the rest of the zone, so they can't show that a crystal is stable. Against 15 or more crystals' measurements, r²SCAN's and HSE06's highest frequency was typically 2 or 3% off, more if soft. Our DFT code gives the force constants, or VASP the forces on displaced atoms, from which our own scripts take them. The scripts impose the crystal's symmetry and the acoustic sum rule, and find the modes.", "caveats": ["Our PAW files hold the 4f electrons of Nd in the core, as those of a trivalent ion, so its 4f moments and levels are left out unless a method treats that shell by name."]}, "notes": ["Our DFT code calculated the vibrations at Γ by perturbation theory in r²SCAN0, for the relaxed crystal. The force constants come from a coarser k-mesh than usual, and are corrected by the change that r²SCAN shows between the two."], "values": {"lowest_optical_vibration_at_Γ_in_cm⁻¹": 50, "highest_vibration_at_Γ_without_the_longitudinal_shift_in_cm⁻¹": 777}, "structure": {"origin_choice": 2, "cell": {"a": 10.665}, "sites": [["Nd", "16c", 0, 0, 0], ["Zr", "16d", 0.5, 0.5, 0.5], ["O", "8a", 0.125, 0.125, 0.125], ["O", "48f", 0.4161, 0.125, 0.125]], "relaxed_in": "r²SCAN0", "starting_structure": "a measured one from the Crystallography Open Database"}, "notes_on_the_results": {"notes": ["Optical vibrations at Γ in cm⁻¹, each with the element that has the largest share of its kinetic energy: 50 (×3, 99% Nd), 90 (×2, 90% Nd), 100 (×3, 44% Nd), 130 (×3, 81% Nd), 141 (×2, 65% O), 142 (×3, 94% Zr), 202 (×3, 51% Zr), 232 (×3, 94% O), 246 (75% Nd), 257 (×3, 100% O), 298 (×3, 96% O), 305 (84% Zr), 315 (×3, 100% O), 334 (×2, 100% O), 340 (×3, 50% Zr), 382 (84% O), 399 (×3, 90% O), 401 (×2, 59% Zr), 424 (×3, 100% O), 509 (100% O), 516 (×3, 90% O), 549 (×3, 100% O), 574 (×3, 100% O), 580 (×3, 98% O), 777 (×3, 100% O). In a polar crystal these are the transverse frequencies.", "Each element's frequency in cm⁻¹, if one of its atoms moved in every primitive cell, all in step, with the other atoms held, as a root mean square over sites and directions: Nd 144, Zr 247 and O 443. The root mean square of all the frequencies at Γ, with the three acoustic ones as zero, is 374 cm⁻¹."]}, "run_times": {"this_calculation": ["Our DFT code, r²SCAN0 DFPT Γ-point phonons with their ground state (22 atoms, 16 k-points): 11 min on 16 vCPUs (Intel Xeon).", "Our DFT code, r²SCAN DFPT Γ-point phonons with their ground state, 2 runs (22 atoms): 73 s (16 k-points) and 2.4 min (3×3×3 k-mesh) on 16 vCPUs (Intel Xeon).", "Together these used 3.8 vCPU-hours."]}}